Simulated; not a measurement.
{"formula": "BaTe2O6", "space_group": "Cmcm", "property": "Bader charges", "method": {"name": "r²SCAN, with Bader's analysis of the density", "program": "our DFT code", "known_error": "In our tests on over 100 crystals, our DFT code's and VASP's mean charges of an element differed by 0.01 e in the median, and by about 0.3 e at most, in perchlorates, where our DFT code's match a calculation with all the electrons."}, "notes": ["Sites are numbered by element in the order of the structure's list, and are given only where an element's atoms differ by 0.05 e or more.", "A Bader charge is not an oxidation state: in a salt it's usually smaller, and in an alloy it also counts how the atoms share the space.", "Our own script averages the atoms' charges, and gives any maximum of the density on a bond between two like atoms of a non-metal or metalloid to those atoms.", "The values leave out spin–orbit coupling.", "The remaining notes are on the crystal's structure and ground state.", "The gap in r²SCAN is typically 20 to 30% too narrow, by our tests."], "structure": {"cell": {"a": 5.597, "b": 12.872, "c": 7.363}, "sites": [["Ba", "4c", 0, 0.2796, 0.25], ["Te", "4a", 0, 0, 0], ["Te", "4c", 0, 0.5852, 0.25], ["O", "4c", 0, 0.7272, 0.25], ["O", "4c", 0, 0.953, 0.25], ["O", "16h", 0.2362, 0.1051, 0.0449]], "relaxed_in": "r²SCAN", "starting_structure": "a calculated one from the Materials Project"}, "values": {"mean_charges_e": {"Ba": 1.7, "Te": 2.9, "O": -1.25}, "charges_of_unlike_sites_e": {"Te1": 3.45, "Te2": 2.35, "O1": -1.21, "O2": -1.27, "O3": -1.26}, "mean_basin_volumes_Å3": {"Ba": 25.2, "Te": 12.2, "O": 13.8}}, "ground_state": {"method": "r²SCAN", "program": "our DFT code", "energy_above_hull_meV_per_atom": 0, "magnetic_order": "none"}, "run_times": {"this_property": ["Our DFT code, r²SCAN single point with Bader charges (18 atoms, 160 k-points): 34 s on 4 vCPUs (AMD EPYC)."]}}